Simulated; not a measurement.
{"formula": "UO2(HSO4)2", "space_group": "P2_1/c", "property": "effective masses", "method": {"name": "r²SCAN without spin–orbit coupling or phonons, as the bare bands' conductivity masses, averaged over each edge's carriers at 300 K", "program": "The DFT code and BoltzTraP2 26.3.1"}, "notes": ["A carrier's mass is the harmonic mean over directions.", "The distance to the next band is the least at one k-point, among the states within 0.1 eV of the edge.", "A density-of-states mass gives the effective density of states at 300 K, and can lie under the conductivity mass where a band isn't parabolic.", "Values are capped at 50 mₑ. A heavier mass is only rough, and the interpolation's noise can make it far too light.", "In reality an actinide's 5f bands are much changed by spin–orbit coupling and by correlation, which are left out, so the figures for any edge that is made of them are only a rough guide.", "Coordinates of k are in the reciprocal axes of the conventional cell.", "The remaining notes are on the crystal's structure and ground state.", "Where empty 5f levels set the gap, that in r²SCAN can be far narrower than a hybrid functional's, and we haven't tested it against measurement.", "With spin–orbit coupling a gap in r²SCAN is usually too narrow, so it needn't be nearer the real one than the gap without."], "caution": "Some of these results are doubtful; see the notes after them.", "values": {"electron_mass_mₑ": "over 50", "electron_masses_by_direction_mₑ": {"at 4° from c": "over 50", "along b": "over 50", "at 4° from the normal to the bc plane": "over 50"}, "electron_density_of_states_mass_mₑ": 34, "effective_density_of_conduction_states_at_300_K_per_cm3": 5e+21, "conduction_bottom_at": "near k = (0.33, 0, −0.22)", "distance_to_the_next_conduction_band_eV": 0.0, "hole_mass_mₑ": 21, "hole_masses_by_direction_mₑ": {"along b": 17, "at 9° from a": 21, "at 9° from the normal to the ab plane": 30}, "hole_density_of_states_mass_mₑ": 15, "effective_density_of_valence_states_at_300_K_per_cm3": 1.5e+21, "valence_top_at": "Γ", "distance_to_the_next_valence_band_eV": 0.0}, "structure": {"cell": {"a": 7.944, "b": 8.185, "c": 13.395, "beta": 110.38}, "sites": [["U", "4e", 0.1822, 0.2205, 0.4175], ["H", "4e", 0.2414, 0.6983, 0.38], ["H", "4e", 0.4766, 0.5637, 0.2713], ["S", "4e", 0.0251, 0.1242, 0.133], ["S", "4e", 0.4644, 0.6013, 0.8394], ["O", "4e", -0.0071, 0.0456, 0.8385], ["O", "4e", 0.004, 0.5924, 0.1035], ["O", "4e", 0.1165, 0.222, 0.2276], ["O", "4e", 0.114, 0.1373, 0.0551], ["O", "4e", 0.1636, 0.6963, 0.4245], ["O", "4e", 0.3501, 0.0036, 0.3769], ["O", "4e", 0.3494, 0.0946, 0.5876], ["O", "4e", 0.367, 0.15, 0.937], ["O", "4e", 0.3908, 0.7337, 0.3178], ["O", "4e", 0.46, 0.5404, 0.7293]], "relaxed_in": "r²SCAN", "starting_structure": "a calculated one from the Materials Project"}, "ground_state": {"method": "r²SCAN", "program": "dft", "energy_above_hull_meV_per_atom": 0, "magnetic_order": "none"}, "notes_on_the_results": {"notes": ["Electrons, whose edge lies at a point near k = (0.33, 0, −0.22): 130 mₑ at 4° from c, 140 along b and 230 at 4° from the normal to the bc plane, with a harmonic mean of 160. Their density-of-states mass, with all bands and valleys, is 34.2 mₑ. At the edge's own wavevector, the next band lies 0.03 eV higher. Among the states within 0.1 eV of the edge, that vertical distance falls to zero.", "HSE06 puts the conduction bottom at zone-boundary point k = (0.5, 0, 0), so the electrons' masses may differ from these.", "With spin–orbit coupling the conduction bottom is at Γ, so the electrons' masses may differ from these.", "With spin–orbit coupling the valence top is at the zone-boundary point k = (0.5, 0.5, −0.5), so the holes' masses may differ from these.", "The remaining notes are on the crystal's structure and ground state.", "The ground state's band edges weren't searched for again with spin–orbit coupling, so its gap with that may be too wide."], "on_the_method": {"known_error": "We have no test on bands as narrow as its electrons' and holes', whose masses depend strongly on the functional, and whose real carriers often hop as small polarons."}}, "run_times": {"this_property": ["r²SCAN single point with band energies, 5 runs (60 atoms, 12 k-points): from 12 s (bands at 1 k-point) to 3.1 min (bands at 320 k-points) on 16 vCPUs (AMD EPYC), summing to 6.9 min.", "BoltzTraP2, band interpolation and Boltzmann transport (60 atoms, 28 bands, 122 irreducible k-points): 4 s on 4 vCPUs (AMD EPYC).", "Together these used 1.9 vCPU-hours."]}}